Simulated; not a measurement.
{"formula": "C7H5Cl2NO2", "space_group": "P2_12_12_1", "property": "refractive index and optical absorption", "method": {"name": "r²SCAN+rVV10 by independent particles, moved to HSE06's gap, without excitons, local fields, phonons or spin–orbit coupling", "program": "dft", "known_error": "In our tests on three crystals of molecules or rare-gas atoms the refractive index was 6 to 9% too high, partly because their relaxed cells are denser than the measured ones."}, "notes": ["The onsets rest on HSE06's gap, which is too narrow in such crystals, and leave out excitons, which lower a real edge and so take back much of that error, or reverse it. In our two tests, that gap lay 0.3 and 0.4 eV above the measured edge of absorption.", "Coordinates of k are in the reciprocal axes of the conventional cell.", "The remaining notes are on the crystal's structure and ground state.", "In a crystal of molecules, the gap in r²SCAN+rVV10 was typically 35 to 45% narrower than by G₀W₀ in our tests."], "structure": {"cell": {"a": 5.012, "b": 6.119, "c": 25.649}, "sites": [["C", "4a", -0.0109, 0.0547, 0.3743], ["C", "4a", 0.0386, 0.8953, 0.4113], ["C", "4a", 0.1176, 0.2589, 0.8578], ["C", "4a", 0.1396, 0.0545, 0.3289], ["C", "4a", 0.1633, 0.1006, 0.8201], ["C", "4a", 0.2159, 0.4235, 0.9465], ["C", "4a", 0.265, 0.2637, 0.9041], ["H", "4a", 0.0751, 0.3979, 0.0529], ["H", "4a", 0.1261, 0.0359, 0.043], ["H", "4a", 0.0498, 0.1009, 0.7842], ["H", "4a", 0.0332, 0.2318, 0.5107], ["H", "4a", 0.1647, 0.6757, 0.1191], ["O", "4a", 0.011, 0.9697, 0.537], ["O", "4a", 0.0841, 0.3874, 0.5148], ["N", "4a", 0.0633, 0.4896, 0.467], ["Cl", "4a", 0.0778, 0.2492, 0.2815], ["Cl", "4a", 0.1196, 0.9551, 0.6562]], "relaxed_in": "r²SCAN+rVV10", "starting_structure": "a measured one from the Crystallography Open Database"}, "values": {"refractive_index_at_long_wavelengths": 1.8, "electronic_permittivity": 3.22, "refractive_index_at_589_nm": 1.84, "refractive_index_at_589_nm_by_polarisation": {"along a": 1.81, "along b": 1.86, "along c": 1.86}, "birefringence_at_long_wavelengths": 0.042, "birefringence_at_589_nm": 0.052, "abbe_number": 22, "onset_of_direct_absorption_at_1_per_μm_eV": 4.72, "onset_above_band_gap_eV": 0.02, "onset_of_direct_absorption_at_10_per_μm_eV": 4.72, "direct_absorption_at_589_nm_per_μm": 0, "efficiency_of_an_ideal_solar_cell_0.5_μm_thick_by_direct_absorption_percent": 0.0}, "ground_state": {"method": "r²SCAN+rVV10", "program": "dft", "energy_above_hull_meV_per_atom": 348, "magnetic_order": "none"}, "notes_on_the_results": {"notes": ["Every transition is moved up by 0.82 eV, which makes the least direct gap 4.72 eV, as in HSE06. That is also its band gap, to within 0.02 eV.", "The transition across r²SCAN+rVV10's least direct gap, at a point near k = (0.42, 0.33, 0), is allowed: its Kane energy 2|p|²/m is 1.28 eV, as a mean over polarisations (0.67 along a, 0.56 along b and 2.6 along c). Several states lie at each end, and the Kane energy is summed over those at one end.", "Up to 12 eV, the mean ε₂, smoothed by 0.1 eV, has 5 peaks, of which the lowest in energy and the most prominent are 5.4 at 4.9 eV, 4.8 at 5.4 eV, 2.1 at 7.2 eV and 3.3 at 11.5 eV.", "The remaining notes are on the crystal's structure and ground state.", "Its volume ends 7% smaller than in the measured structure from which it began. The calculation leaves out thermal and zero-point expansion."]}, "run_times": {"this_property": ["HSE06 single point with band energies (68 atoms, 12 k-points, bands at 8 k-points): 2.2 min on 32 vCPUs (Intel Xeon).", "r²SCAN+rVV10 single point with independent-particle optics (68 atoms, 24 k-points, 12-point k-mesh for the optics, 307 bands, k·p interpolation between the k-points): 89 s on 16 vCPUs (Intel Xeon).", "r²SCAN+rVV10 single point with independent-particle optics (68 atoms, 24 k-points, 1 k-point for the optics, 108 empty bands): 71 s on 16 vCPUs (Intel Xeon).", "Together these used 1.9 vCPU-hours."]}}